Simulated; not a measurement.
{"formula": "LaRuGa4", "space_group": "Pmma", "property": "Bader charges", "method": {"name": "r²SCAN, with Bader's analysis of the density", "program": "our DFT code", "known_error": "In our tests on over 100 crystals, our DFT code's and VASP's mean charges of an element differed by 0.01 e in the median, and by about 0.3 e at most, in perchlorates, where our DFT code's match a calculation with all the electrons."}, "notes": ["Sites are numbered by element in the order of the structure's list, and are given only where an element's atoms differ by 0.05 e or more.", "A Bader charge is not an oxidation state: in a salt it's usually smaller, and in an alloy it also counts how the atoms share the space.", "Our own script averages the atoms' charges, and gives any maximum of the density on a bond between two like atoms of a non-metal or metalloid to those atoms.", "Electrons between the atoms, as in an electride, count as an atom's unless the density has a maximum there."], "structure": {"cell": {"a": 7.712, "b": 4.173, "c": 7.083}, "sites": [["La", "2e", 0.25, 0, 0.371], ["Ru", "2e", 0.25, 0, 0.8051], ["Ga", "2a", 0, 0, 0], ["Ga", "2f", 0.25, 0.5, 0.0406], ["Ga", "4j", 0.0688, 0.5, 0.6903]], "relaxed_in": "r²SCAN", "starting_structure": "a calculated one from the Alexandria database"}, "values": {"mean_charges_e": {"La": 1.41, "Ru": -1.01, "Ga": -0.1}, "charges_of_unlike_sites_e": {"Ga1": 0.15, "Ga2": -0.13, "Ga3": -0.21}, "mean_basin_volumes_Å3": {"La": 22.4, "Ru": 19.8, "Ga": 18.0}}, "ground_state": {"method": "r²SCAN", "program": "our DFT code", "energy_above_hull_meV_per_atom": 48, "magnetic_order": "none"}, "run_times": {"this_property": ["Our DFT code, r²SCAN single point with Bader charges (12 atoms, 400 k-points): 13 s on 16 vCPUs (AMD EPYC)."]}}